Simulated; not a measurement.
{"formula": "CsEuCl3", "space_group": "Pm-3m", "property": "magnetocrystalline anisotropy and orbital moments", "method": {"name": "r²SCAN with spin–orbit coupling, by second variation with a local stand-in for r²SCAN's exchange–correlation kernel in the spins' response", "program": "dft", "known_error": "We haven't tested its orbital moments against measurements."}, "notes": ["These values belong to the calculated collinear order, which may well not be the real one, and another order would have others.", "The crystal and its order are cubic, so to second order in the coupling no direction is favoured. The fourth-order constant that is left isn't calculated.", "Orbital moments are means over a site's atoms, within atomic spheres, in second variation, and positive where parallel to the atom's spin.", "The finest k-mesh has 54 points, with 103 empty bands and a smearing of 0.05 eV.", "The remaining notes are on the crystal's structure and ground state.", "A real form can lie above another if it is made at high pressure or temperature. DFT can also misrank two forms, as r²SCAN puts rutile above anatase, and hcp Co above bcc.", "r²SCAN can make the volume of a compound of divalent Eu 5% too small.", "r²SCAN puts europium's filled 4f states too high, so the real gap may be much wider than r²SCAN's.", "r²SCAN+rVV10 can choose the wrong magnetic order, or give one to a crystal that really has none."], "caution": "The crystal's structure or ground state is in some doubt; see the notes after the results.", "structure": {"cell": {"a": 5.58}, "sites": [["Cs", "1a", 0, 0, 0], ["Eu", "1b", 0.5, 0.5, 0.5], ["Cl", "3c", 0, 0.5, 0.5]], "relaxed_in": "r²SCAN+rVV10", "starting_structure": "a calculated one from the Materials Project"}, "values": {"anisotropy_constant_MJ_per_m3": null, "spin_magnetisation_T": 0.47, "orbital_moments_μB": {"spins along a": {"Eu": -0.011}}}, "ground_state": {"method": "r²SCAN+rVV10", "program": "dft", "energy_above_hull_meV_per_atom": 17, "magnetic_order": "ferromagnetic"}, "notes_on_the_results": {"notes": ["Spin–orbit coupling is added to the collinear state by second variation. In r²SCAN the spin moments within atomic spheres are Eu 6.84 μB. Without spin–orbit coupling, and on a rough k-mesh, the gap is about 1.1 eV.", "The remaining notes are on the crystal's structure and ground state.", "Another structure of this formula, one from the Materials Project in space group Pnma, lies 13 meV per atom below the crystal."]}, "run_times": {"this_property": ["r²SCAN single point with force-theorem magnetic anisotropy (5 atoms, 54 k-points, spin-polarised): 14 s on 4 vCPUs (AMD EPYC)."]}}